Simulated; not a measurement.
{"formula": "Mn2O3", "space_group": "Pbca", "property": "relaxed structure and ground state", "method": {"name": "LAK", "program": "VASP 6.6.1", "in_general": "The crystal is relaxed with density functional theory in VASP, a plane-wave PAW code, using LAK, a meta-GGA functional, with spin. DFT starts from a learned potential's guess (PET-MAD or PET-OMat) where that lies near the starting structure, and from the starting structure too where the guess goes far. A few collinear magnetic orders are tried wherever a moment survives, and the relaxation keeps the starting symmetry unless such an order lowers it. All this is at 0 K, for perfectly ordered crystals, without zero-point energy, spin–orbit coupling, a Hubbard U or long-range dispersion forces. VASP gives the energies, forces and stresses, and our own optimiser moves the atoms and the cell, with the stress corrected for the finite cutoff."}, "values": {"volume_Å3_per_atom": 10.74, "density_g_per_cm3": 4.88, "formation_energy_eV_per_atom": -2.157, "band_gap_eV": 0.58, "least_direct_gap_eV": 0.58, "magnetic_order": "antiferromagnetic", "net_spin_moment_μB_per_formula_unit": 0.0, "largest_atomic_spin_moment_μB": 3.38}, "structure": {"cell": {"a": 9.515, "b": 9.521, "c": 9.484}, "sites": [["Mn", "4a", 0, 0, 0], ["Mn", "4b", 0, 0, 0.5], ["Mn", "8c", 0.0107, 0.2466, 0.2172], ["Mn", "8c", 0.2131, 0.0027, 0.7547], ["Mn", "8c", 0.2424, 0.7159, 0.0084], ["O", "8c", 0.076, 0.6247, 0.1501], ["O", "8c", 0.0844, 0.1275, 0.8596], ["O", "8c", 0.1186, 0.6471, 0.4215], ["O", "8c", 0.1397, 0.1496, 0.5945], ["O", "8c", 0.1435, 0.5824, 0.8802], ["O", "8c", 0.1558, 0.0853, 0.1355]], "relaxed_in": "LAK", "starting_structure": "a measured one from the Crystallography Open Database", "before_relaxation": {"space_group": "Pbca", "cell": {"a": 9.405, "b": 9.423, "c": 9.416}, "sites": [["Mn", "4a", 0, 0, 0], ["Mn", "4b", 0, 0, 0.5], ["Mn", "8c", 0.0059, 0.2475, 0.2152], ["Mn", "8c", 0.2147, 0.0013, 0.753], ["Mn", "8c", 0.2456, 0.7149, 0.0046], ["O", "8c", 0.0805, 0.6276, 0.1492], ["O", "8c", 0.0851, 0.1299, 0.8557], ["O", "8c", 0.1241, 0.6469, 0.4196], ["O", "8c", 0.1343, 0.1471, 0.5869], ["O", "8c", 0.1443, 0.5824, 0.8745], ["O", "8c", 0.1503, 0.0847, 0.133]]}}, "measured": ["Measured at an unlisted temperature: a = 9.405 Å, b = 9.423 Å and c = 9.416 Å (Geller, Acta Crystallographica B, 1971; COD 9007520). The relaxed volume is 3.0% larger. In the measured cell, the relaxed fractional coordinates put every atom within 0.10 Å of its measured place."], "notes_on_the_results": {"notes": ["Relaxed Mn₂O₃: space group Pbca, 80 atoms in the primitive cell, 10.74 Å³ per atom, 4.88 g/cm³", "Neighbours: Mn1 and Mn2 have 6 O at 1.94 to 2.14 Å [MnO₆ octahedron, uneven bonds, angles 83 to 97°]. Mn3 and Mn4 have 6 O at 1.88 to 2.38 Å. Mn5 has 6 O (4 at 1.89 to 1.99 and 2 at 2.25 to 2.33 Å). O1, O4 and O6 have 4 Mn at 1.88 to 2.25 Å. O2, O3 and O5 have 4 Mn (3 at 1.94 to 2.04 and 1 at 2.31 to 2.38 Å). The shortest Mn–Mn distance is 3.09 Å.", "Formation energy: −2.157 eV per atom, from antiferromagnetic δ-Mn (space group Im-3m, not its usual form) and O₂ molecules.", "Magnetism: antiferromagnetic, with no net moment. Spins are opposed in all of the Mn3–Mn4 pairs at 3.09 Å and in none of the Mn3–Mn5 pairs at 3.09 Å. The moments within atomic spheres, whose radii are about 0.4 of each atom's shortest bond and so grow with it, are Mn1 ±3.30, Mn2 ±3.38, Mn3 ±3.30, Mn4 ±3.32, Mn5 ±3.26, O1 ±0.06, O2 ±0.03, O3 ±0.03, O4 ±0.08, O5 ±0.06, O6 ±0.08 μB. A doubled cell would be over our limit of 80 atoms, so spins that are one cell apart were parallel in every start.", "This is the lowest state found from ten collinear starts. On the structure relaxed from parallel spins, rougher runs with fewer k-points give the states these energies in meV per Mn, by the share of pairs that are opposed: parallel, 0; this order (none of Mn2–Mn5 at 3.09 Å, none of Mn1–Mn4 at 3.10 Å, none of Mn3–Mn5 at 3.10 Å, all of Mn3–Mn4 at 3.11 Å, all of Mn1–Mn5 at 3.57 Å, all of Mn1–Mn3 at 3.62 Å and all of Mn2–Mn5 at 3.66 Å), +2.2; none of Mn2–Mn5 at 3.09 Å, none of Mn1–Mn4 at 3.10 Å, all of Mn3–Mn5 at 3.10 Å, all of Mn3–Mn4 at 3.11 Å, none of Mn1–Mn5 at 3.57 Å, all of Mn1–Mn3 at 3.62 Å and none of Mn2–Mn5 at 3.66 Å, +6.4; all of Mn2–Mn5 at 3.09 Å, none of Mn1–Mn4 at 3.10 Å, none of Mn3–Mn5 at 3.10 Å, none of Mn3–Mn4 at 3.11 Å, all of Mn1–Mn5 at 3.57 Å, none of Mn1–Mn3 at 3.62 Å and none of Mn2–Mn5 at 3.66 Å, +7.4. With each relaxed and with the full k-points, this state lies 2.0 meV per Mn below parallel spins. The list leaves out further states, from +7.8 up. In the list, the state at 0 is a metal.", "Band gap (LAK): 0.58 eV, direct, at Γ."]}, "run_times": {"this_calculation": ["The learned potential PET-OMat, first guess at the structure, which DFT may not use (80 atoms): 12 s on 4 vCPUs (Intel Xeon).", "VASP, LAK single point, 11 runs (80 atoms, spin-polarised, light settings): from 50 min (8 k-points) to 2.5 h (3×3×3 k-mesh) on 16 vCPUs, summing to 18 h.", "VASP, LAK single point, 4 runs (80 atoms, 36 k-points, spin-polarised): 69 min to 2.1 h each on 32 vCPUs, summing to 6.2 h.", "The learned potential PET-OMat, finite-difference Hessian to precondition DFT's relaxation, 6 runs (80 atoms): 18 to 26 s each on 4 vCPUs, summing to 2.1 min.", "VASP, LAK relaxation, 6 runs (80 atoms, spin-polarised): from 3.9 h (54 k-points, 3 steps) to 6.3 h (36 k-points, 5 steps) on 32 vCPUs (AMD EPYC), summing to 29 h.", "VASP, LAK single point with band energies (80 atoms, 36 k-points, bands at 51 k-points, spin-polarised): 5.5 h on 32 vCPUs (AMD EPYC).", "Together these used 1587 vCPU-hours."]}}